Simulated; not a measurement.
{"material": "amorphous In₀.₇Ti₀.₃O₁.₆₅ on GaN", "family": "amorphous insulators on GaN and silicon carbide", "design": {"channel": "GaN", "host": "In", "guest": "Ti", "share": 0.3, "nitrogen": 0}, "what": "one periodic stack of amorphous In₀.₇Ti₀.₃O₁.₆₅ and GaN(0001), with two interfaces", "formula": "Ga120In30Ti13H18N120O80", "method": "Quenched from the melt with the learned potential PET-MAD, and partly relaxed in r²SCAN with the channel's inner planes held. The barriers use this stack's line-up, HSE06 edges for the channel, and dielectric-dependent PBE0 edges for the vibrating glass. The channel is two mirrored halves, whose backs are capped with hydrogen and face each other across a gap.", "check_against_measurements": {"summary": "Barriers for holes were compared with 18 photoemission values from three groups, mostly of simple oxides on GaN. A change of insulator within one group's values was 0.63 eV off, against 1.03 eV for predicting no change, but among the metal oxides alone it was hardly better than predicting no change. Barriers for electrons failed the same check (1.6 eV off, no better than no change), and oxynitrides, the interface's own dipole and the other properties are unchecked.", "properties": {"barrier for holes": {"bar": "missed, with an error in a change of 0.63 eV, where 0.5 was allowed and predicting no change gives 1.03", "least_change_taken_as_resolved": "0.65 eV"}}, "failed": {"barrier for electrons": "an error in a change of 1.63 eV, against a bar of 0.50 and 1.60 for predicting no change"}}, "known_limit": "Against 12 measured cases on GaN and SiC, ten of this method's conduction edges were within about 0.8 eV, as often high as low. MgO's was about 3 eV too low, and that of an oxide of Al and Ti 1.5 eV too high. So a change in the barrier for electrons between insulators was no better than predicting none.", "caveats": ["By our own rule, a cell is partly crystallised if its cations' strongest Bragg peak is over half a perfect crystal's. Glassy ones have 0.15 to 0.4 of it, and some lie between.", "The hybrid's gaps of these glasses can miss those of real films by about 2 eV either way. Silica's is 9.9 eV against a measured 8.9 (Afanas'ev and Stesmans, 2000), and MgO's barriers on GaN are 2.3 eV for holes and 0.1 for electrons, against a measured 1.2 and 2.8 (Supardan and colleagues, 2019)."], "quench_ps": 13.8, "partly_crystallised": false, "strongest_bragg_peak_of_the_cations": 0.303, "barriers_ev": {"electrons": -0.465, "holes": 0.943}, "r2scan_gap_at_one_k_point_ev": 1.983, "largest_force_left_ev_angstrom": 0.076, "structure_from_learned_potential": {"lattice_angstrom": [[9.567, 5.524, 0.0], [-9.567, 5.524, 0.0], [0.0, 0.0, 47.305]], "sites_fractional": [["Ga", 0.9971, 0.4986, 0.5931], ["Ga", 0.1635, 0.8351, 0.5935], ["Ga", 0.9942, 0.9974, 0.5926], ["Ga", 0.1641, 0.3335, 0.5944], ["Ga", 0.3302, 0.6662, 0.5941], ["Ga", 0.3298, 0.1654, 0.5933], ["Ga", 0.4932, 0.4963, 0.594], ["Ga", 0.6636, 0.832, 0.5919], ["Ga", 0.499, 0.0005, 0.5944], ["Ga", 0.6652, 0.3332, 0.5922], ["Ga", 0.8306, 0.662, 0.5929], ["Ga", 0.8284, 0.1619, 0.5942], ["N", 0.1636, 0.6681, 0.58], ["N", 0.332, 0.0003, 0.5798], ["N", 0.1624, 0.1653, 0.5803], ["N", 0.3295, 0.4998, 0.5797], ["N", 0.4965, 0.8333, 0.58], ["N", 0.4958, 0.3318, 0.5797], ["N", 0.6616, 0.6621, 0.5798], ["N", 0.831, 0.9982, 0.5787], ["N", 0.6645, 0.1643, 0.5798], ["N", 0.8322, 0.4975, 0.5786], ["N", 0.9966, 0.8322, 0.5797], ["N", 0.9963, 0.3296, 0.5805], ["Ga", 0.1664, 0.667, 0.5388], ["Ga", 0.3335, 0.0001, 0.5386], ["Ga", 0.1662, 0.1668, 0.5387], ["Ga", 0.333, 0.5002, 0.5387], ["Ga", 0.4992, 0.8334, 0.5387], ["Ga", 0.4994, 0.3334, 0.5385], ["Ga", 0.6658, 0.6656, 0.5386], ["Ga", 0.8333, 0.0001, 0.538], ["Ga", 0.6664, 0.1659, 0.5386], ["Ga", 0.8335, 0.4997, 0.538], ["Ga", 0.9997, 0.8331, 0.5384], ["Ga", 0.9995, 0.3325, 0.539], ["N", 0.0, 0.5, 0.5247], ["N", 0.1667, 0.8333, 0.5247], ["N", 0.0, 0.0, 0.5247], ["N", 0.1667, 0.3333, 0.5247], ["N", 0.3333, 0.6667, 0.5247], ["N", 0.3333, 0.1667, 0.5247], ["N", 0.5, 0.5, 0.5247], ["N", 0.6667, 0.8333, 0.5247], ["N", 0.5, 0.0, 0.5247], ["N", 0.6667, 0.3333, 0.5247], ["N", 0.8333, 0.6667, 0.5247], ["N", 0.8333, 0.1667, 0.5247], ["Ga", 0.0, 0.5, 0.4833], ["Ga", 0.1667, 0.8333, 0.4833], ["Ga", 0.0, 0.0, 0.4833], ["Ga", 0.1667, 0.3333, 0.4833], ["Ga", 0.3333, 0.6667, 0.4833], ["Ga", 0.3333, 0.1667, 0.4833], ["Ga", 0.5, 0.5, 0.4833], ["Ga", 0.6667, 0.8333, 0.4833], ["Ga", 0.5, 0.0, 0.4833], ["Ga", 0.6667, 0.3333, 0.4833], ["Ga", 0.8333, 0.6667, 0.4833], ["Ga", 0.8333, 0.1667, 0.4833], ["N", 0.1667, 0.6667, 0.4698], ["N", 0.3333, 1.0, 0.4698], ["N", 0.1667, 0.1667, 0.4698], ["N", 0.3333, 0.5, 0.4698], ["N", 0.5, 0.8333, 0.4698], ["N", 0.5, 0.3333, 0.4698], ["N", 0.6667, 0.6667, 0.4698], ["N", 0.8333, 1.0, 0.4698], ["N", 0.6667, 0.1667, 0.4698], ["N", 0.8333, 0.5, 0.4698], ["N", 0.0, 0.8333, 0.4698], ["N", 1.0, 0.3333, 0.4698], ["Ga", 0.1667, 0.6667, 0.4284], ["Ga", 0.3333, 1.0, 0.4284], ["Ga", 0.1667, 0.1667, 0.4284], ["Ga", 0.3333, 0.5, 0.4284], ["Ga", 0.5, 0.8333, 0.4284], ["Ga", 0.5, 0.3333, 0.4284], ["Ga", 0.6667, 0.6667, 0.4284], ["Ga", 0.8333, 1.0, 0.4284], ["Ga", 0.6667, 0.1667, 0.4284], ["Ga", 0.8333, 0.5, 0.4284], ["Ga", 0.0, 0.8333, 0.4284], ["Ga", 1.0, 0.3333, 0.4284], ["N", 0.0, 0.5, 0.4149], ["N", 0.1667, 0.8333, 0.4149], ["N", 0.0, 0.0, 0.4149], ["N", 0.1667, 0.3333, 0.4149], ["N", 0.3333, 0.6667, 0.4149], ["N", 0.3333, 0.1667, 0.4149], ["N", 0.5, 0.5, 0.4149], ["N", 0.6667, 0.8333, 0.4149], ["N", 0.5, 0.0, 0.4149], ["N", 0.6667, 0.3333, 0.4149], ["N", 0.8333, 0.6667, 0.4149], ["N", 0.8333, 0.1667, 0.4149], ["Ga", 0.0, 0.5, 0.3735], ["Ga", 0.1667, 0.8333, 0.3735], ["Ga", 0.0, 0.0, 0.3735], ["Ga", 0.1667, 0.3333, 0.3735], ["Ga", 0.3333, 0.6667, 0.3735], ["Ga", 0.3333, 0.1667, 0.3735], ["Ga", 0.5, 0.5, 0.3735], ["Ga", 0.6667, 0.8333, 0.3735], ["Ga", 0.5, 0.0, 0.3735], ["Ga", 0.6667, 0.3333, 0.3735], ["Ga", 0.8333, 0.6667, 0.3735], ["Ga", 0.8333, 0.1667, 0.3735], ["N", 0.1667, 0.6667, 0.36], ["N", 0.3333, 1.0, 0.36], ["N", 0.1667, 0.1667, 0.36], ["N", 0.3333, 0.5, 0.36], ["N", 0.5, 0.8333, 0.36], ["N", 0.5, 0.3333, 0.36], ["N", 0.6667, 0.6667, 0.36], ["N", 0.8333, 1.0, 0.36], ["N", 0.6667, 0.1667, 0.36], ["N", 0.8333, 0.5, 0.36], ["N", 0.0, 0.8333, 0.36], ["N", 1.0, 0.3333, 0.36], ["H", 0.3333, 1.0, 0.3384], ["H", 0.1667, 0.1667, 0.3384], ["H", 0.3333, 0.5, 0.3384], ["H", 0.5, 0.8333, 0.3384], ["H", 0.6667, 0.6667, 0.3384], ["H", 0.6667, 0.1667, 0.3384], ["H", 0.8333, 0.5, 0.3384], ["H", 0.0, 0.8333, 0.3384], ["H", 1.0, 0.3333, 0.3384], ["Ga", 0.9988, 0.5, 0.0061], ["Ga", 0.1634, 0.8276, 0.9994], ["Ga", 0.9973, 0.9965, 0.0004], ["Ga", 0.1647, 0.3304, 0.0008], ["Ga", 0.332, 0.6647, 0.9999], ["Ga", 0.3296, 0.163, 0.0005], ["Ga", 0.4984, 0.495, 0.9998], ["Ga", 0.6629, 0.831, 0.9987], ["Ga", 0.497, 0.9949, 0.0006], ["Ga", 0.6587, 0.3266, 0.9975], ["Ga", 0.8326, 0.6684, 0.9986], ["Ga", 0.8253, 0.1621, 0.9992], ["N", 0.167, 0.6628, 0.0148], ["N", 0.3298, 0.9954, 0.0132], ["N", 0.1631, 0.1639, 0.014], ["N", 0.3318, 0.4973, 0.0132], ["N", 0.4975, 0.8286, 0.0142], ["N", 0.4982, 0.3301, 0.0139], ["N", 0.6643, 0.6647, 0.0128], ["N", 0.8293, 0.9977, 0.0129], ["N", 0.6631, 0.1654, 0.0134], ["N", 0.8282, 0.4969, 0.0118], ["N", 0.9975, 0.8311, 0.0139], ["N", 0.995, 0.3295, 0.0134], ["Ga", 0.1685, 0.6678, 0.0558], ["Ga", 0.333, 0.9994, 0.0545], ["Ga", 0.1664, 0.166, 0.055], ["Ga", 0.3338, 0.5001, 0.0545], ["Ga", 0.5003, 0.8328, 0.0549], ["Ga", 0.5, 0.333, 0.0547], ["Ga", 0.6663, 0.6668, 0.0542], ["Ga", 0.8325, 0.9992, 0.0544], ["Ga", 0.6663, 0.1669, 0.0544], ["Ga", 0.8305, 0.4996, 0.0547], ["Ga", 0.9997, 0.833, 0.0547], ["Ga", 0.9993, 0.3313, 0.0553], ["N", 0.0, 0.5, 0.0684], ["N", 0.1667, 0.8333, 0.0684], ["N", 0.0, 0.0, 0.0684], ["N", 0.1667, 0.3333, 0.0684], ["N", 0.3333, 0.6667, 0.0684], ["N", 0.3333, 0.1667, 0.0684], ["N", 0.5, 0.5, 0.0684], ["N", 0.6667, 0.8333, 0.0684], ["N", 0.5, 0.0, 0.0684], ["N", 0.6667, 0.3333, 0.0684], ["N", 0.8333, 0.6667, 0.0684], ["N", 0.8333, 0.1667, 0.0684], ["Ga", 0.0, 0.5, 0.1098], ["Ga", 0.1667, 0.8333, 0.1098], ["Ga", 0.0, 0.0, 0.1098], ["Ga", 0.1667, 0.3333, 0.1098], ["Ga", 0.3333, 0.6667, 0.1098], ["Ga", 0.3333, 0.1667, 0.1098], ["Ga", 0.5, 0.5, 0.1098], ["Ga", 0.6667, 0.8333, 0.1098], ["Ga", 0.5, 0.0, 0.1098], ["Ga", 0.6667, 0.3333, 0.1098], ["Ga", 0.8333, 0.6667, 0.1098], ["Ga", 0.8333, 0.1667, 0.1098], ["N", 0.1667, 0.6667, 0.1233], ["N", 0.3333, 1.0, 0.1233], ["N", 0.1667, 0.1667, 0.1233], ["N", 0.3333, 0.5, 0.1233], ["N", 0.5, 0.8333, 0.1233], ["N", 0.5, 0.3333, 0.1233], ["N", 0.6667, 0.6667, 0.1233], ["N", 0.8333, 1.0, 0.1233], ["N", 0.6667, 0.1667, 0.1233], ["N", 0.8333, 0.5, 0.1233], ["N", 0.0, 0.8333, 0.1233], ["N", 1.0, 0.3333, 0.1233], ["Ga", 0.1667, 0.6667, 0.1647], ["Ga", 0.3333, 1.0, 0.1647], ["Ga", 0.1667, 0.1667, 0.1647], ["Ga", 0.3333, 0.5, 0.1647], ["Ga", 0.5, 0.8333, 0.1647], ["Ga", 0.5, 0.3333, 0.1647], ["Ga", 0.6667, 0.6667, 0.1647], ["Ga", 0.8333, 1.0, 0.1647], ["Ga", 0.6667, 0.1667, 0.1647], ["Ga", 0.8333, 0.5, 0.1647], ["Ga", 0.0, 0.8333, 0.1647], ["Ga", 1.0, 0.3333, 0.1647], ["N", 0.0, 0.5, 0.1782], ["N", 0.1667, 0.8333, 0.1782], ["N", 0.0, 0.0, 0.1782], ["N", 0.1667, 0.3333, 0.1782], ["N", 0.3333, 0.6667, 0.1782], ["N", 0.3333, 0.1667, 0.1782], ["N", 0.5, 0.5, 0.1782], ["N", 0.6667, 0.8333, 0.1782], ["N", 0.5, 0.0, 0.1782], ["N", 0.6667, 0.3333, 0.1782], ["N", 0.8333, 0.6667, 0.1782], ["N", 0.8333, 0.1667, 0.1782], ["Ga", 0.0, 0.5, 0.2196], ["Ga", 0.1667, 0.8333, 0.2196], ["Ga", 0.0, 0.0, 0.2196], ["Ga", 0.1667, 0.3333, 0.2196], ["Ga", 0.3333, 0.6667, 0.2196], ["Ga", 0.3333, 0.1667, 0.2196], ["Ga", 0.5, 0.5, 0.2196], ["Ga", 0.6667, 0.8333, 0.2196], ["Ga", 0.5, 0.0, 0.2196], ["Ga", 0.6667, 0.3333, 0.2196], ["Ga", 0.8333, 0.6667, 0.2196], ["Ga", 0.8333, 0.1667, 0.2196], ["N", 0.1667, 0.6667, 0.2331], ["N", 0.3333, 1.0, 0.2331], ["N", 0.1667, 0.1667, 0.2331], ["N", 0.3333, 0.5, 0.2331], ["N", 0.5, 0.8333, 0.2331], ["N", 0.5, 0.3333, 0.2331], ["N", 0.6667, 0.6667, 0.2331], ["N", 0.8333, 1.0, 0.2331], ["N", 0.6667, 0.1667, 0.2331], ["N", 0.8333, 0.5, 0.2331], ["N", 0.0, 0.8333, 0.2331], ["N", 1.0, 0.3333, 0.2331], ["H", 0.3333, 1.0, 0.2547], ["H", 0.1667, 0.1667, 0.2547], ["H", 0.3333, 0.5, 0.2547], ["H", 0.5, 0.8333, 0.2547], ["H", 0.6667, 0.6667, 0.2547], ["H", 0.6667, 0.1667, 0.2547], ["H", 0.8333, 0.5, 0.2547], ["H", 0.0, 0.8333, 0.2547], ["H", 1.0, 0.3333, 0.2547], ["In", 0.3146, 0.4804, 0.9374], ["In", 0.5742, 0.5483, 0.7669], ["O", 0.1755, 0.9523, 0.7973], ["O", 0.9994, 0.7241, 0.7389], ["O", 0.9938, 0.6235, 0.801], ["O", 0.2681, 0.5782, 0.7399], ["O", 0.484, 0.1656, 0.9128], ["O", 0.9018, 0.1913, 0.8495], ["O", 0.5138, 0.9737, 0.9629], ["O", 0.3337, 0.5103, 0.8574], ["In", 0.3212, 0.1149, 0.8237], ["In", 0.0488, 0.9829, 0.8812], ["O", 0.7269, 0.5699, 0.7379], ["O", 0.1513, 0.3312, 0.9621], ["O", 0.475, 0.0176, 0.8488], ["O", 0.0984, 0.2789, 0.7342], ["O", 0.4566, 0.4496, 0.8015], ["O", 0.1504, 0.4459, 0.9069], ["O", 0.6645, 0.3302, 0.6305], ["In", 0.0532, 0.9153, 0.7623], ["O", 0.3199, 0.1706, 0.6329], ["In", 0.4413, 0.8219, 0.8356], ["O", 0.6465, 0.8202, 0.9589], ["O", 0.3006, 0.7511, 0.8718], ["O", 0.1894, 0.2242, 0.8247], ["O", 0.1705, 0.8684, 0.6327], ["In", 0.8306, 0.4761, 0.6562], ["O", 0.5328, 0.9763, 0.7763], ["O", 0.1764, 0.1586, 0.6752], ["Ti", 0.6075, 0.1548, 0.77], ["In", 0.6471, 0.1437, 0.9335], ["O", 0.7393, 0.5604, 0.6836], ["O", 0.5833, 0.7418, 0.7664], ["O", 0.7497, 0.3494, 0.8438], ["O", 0.3393, 0.667, 0.9606], ["O", 0.4457, 0.28, 0.8517], ["In", 0.8322, 0.2428, 0.7012], ["O", 0.8614, 0.8032, 0.9024], ["O", 0.3176, 0.6706, 0.6326], ["Ti", 0.4619, 0.2815, 0.9376], ["O", 0.5101, 0.932, 0.9107], ["O", 0.478, 0.4871, 0.6337], ["O", 0.0528, 0.462, 0.86], ["O", 0.748, 0.8199, 0.6797], ["Ti", 0.3438, 0.0211, 0.7227], ["O", 0.646, 0.5846, 0.8512], ["O", 0.8878, 0.1019, 0.6855], ["In", 0.4672, 0.4411, 0.8767], ["O", 0.0677, 0.366, 0.8032], ["O", 0.5094, 0.1926, 0.7988], ["O", 0.9942, 0.4912, 0.6319], ["In", 0.6611, 0.6498, 0.6518], ["O", 0.0191, 0.1505, 0.8986], ["O", 0.9842, 0.9885, 0.6334], ["Ti", 0.1311, 0.9886, 0.6556], ["O", 0.2204, 0.685, 0.6842], ["Ti", 0.2739, 0.4309, 0.7235], ["In", 0.6056, 0.3961, 0.8229], ["In", 0.3518, 0.9729, 0.8879], ["O", 0.8291, 0.6828, 0.9599], ["O", 0.9582, 0.968, 0.841], ["In", 0.6823, 0.1358, 0.8346], ["O", 0.4957, 0.48, 0.9606], ["O", 0.8235, 0.6411, 0.631], ["O", 0.8241, 0.2432, 0.9045], ["In", 0.0209, 0.8074, 0.8247], ["O", 0.8126, 0.1144, 0.632], ["O", 0.4881, 0.0048, 0.6337], ["Ti", 0.8841, 0.5795, 0.7677], ["Ti", 0.3198, 0.3258, 0.6565], ["O", 0.9358, 0.6731, 0.8593], ["O", 0.6634, 0.5149, 0.905], ["O", 0.4815, 0.6586, 0.9162], ["O", 0.3054, 0.8525, 0.7375], ["O", 0.6811, 0.2831, 0.6858], ["In", 0.4033, 0.766, 0.7641], ["In", 0.9901, 0.1582, 0.9417], ["O", 0.714, 0.473, 0.7854], ["Ti", 0.0022, 0.1362, 0.8242], ["In", 0.7484, 0.8793, 0.7915], ["In", 0.9466, 0.2711, 0.7661], ["O", 0.63, 0.3034, 0.9589], ["O", 0.4291, 0.4276, 0.7343], ["In", 0.0192, 0.8355, 0.9403], ["O", 0.8217, 0.1626, 0.96], ["O", 0.4552, 0.3231, 0.6789], ["In", 0.598, 0.3887, 0.7119], ["O", 0.6547, 0.9271, 0.8259], ["O", 0.1689, 0.9513, 0.9105], ["Ti", 0.2225, 0.563, 0.8763], ["O", 0.3357, 0.672, 0.8051], ["O", 0.9968, 0.9955, 0.9613], ["O", 0.7654, 0.1811, 0.7417], ["O", 0.3488, 0.0123, 0.683], ["In", 0.6586, 0.6533, 0.936], ["O", 0.2055, 0.0551, 0.7327], ["O", 0.5092, 0.1761, 0.7365], ["In", 0.1086, 0.6246, 0.7212], ["In", 0.1555, 0.5033, 0.6579], ["Ti", 0.4911, 0.8157, 0.9398], ["In", 0.5086, 0.1815, 0.6561], ["In", 0.0449, 0.0907, 0.7104], ["O", 0.7748, 0.2354, 0.795], ["In", 0.8441, 0.749, 0.7091], ["O", 0.2779, 0.4378, 0.6849], ["O", 0.1315, 0.7735, 0.9635], ["O", 0.6777, 0.831, 0.6305], ["Ti", 0.7845, 0.6443, 0.8778], ["Ti", 0.9704, 0.2851, 0.8846], ["O", 0.3648, 0.3453, 0.9138], ["In", 0.9376, 0.4374, 0.8222], ["O", 0.981, 0.4478, 0.6898], ["O", 0.3326, 0.1733, 0.9619], ["O", 0.1851, 0.3506, 0.6333], ["O", 0.0338, 0.8851, 0.6839], ["In", 0.2818, 0.4536, 0.8135], ["O", 0.2001, 0.965, 0.8551], ["O", 0.9078, 0.9269, 0.736], ["O", 0.9512, 0.4718, 0.7525], ["In", 0.3232, 0.8382, 0.655], ["O", 0.9275, 0.0806, 0.7885], ["O", 0.8739, 0.7815, 0.7898], ["Ti", 0.8247, 0.9835, 0.6524]]}, "structure_after_r2scan": {"lattice_angstrom": [[9.567, 5.524, 0.0], [-9.567, 5.524, 0.0], [0.0, 0.0, 47.305]], "sites_fractional": [["Ga", 0.0004, 0.5021, 0.5931], ["Ga", 0.1672, 0.8391, 0.5935], ["Ga", 0.9975, 0.0013, 0.5922], ["Ga", 0.168, 0.3378, 0.5946], ["Ga", 0.3335, 0.6704, 0.5938], ["Ga", 0.3338, 0.1697, 0.5932], ["Ga", 0.4975, 0.5011, 0.5938], ["Ga", 0.6672, 0.8361, 0.5921], ["Ga", 0.5023, 0.0048, 0.5939], ["Ga", 0.6686, 0.3371, 0.5919], ["Ga", 0.834, 0.6658, 0.5926], ["Ga", 0.8314, 0.1654, 0.594], ["N", 0.1664, 0.6716, 0.58], ["N", 0.3349, 0.004, 0.5797], ["N", 0.1659, 0.1694, 0.5804], ["N", 0.333, 0.5036, 0.5798], ["N", 0.5003, 0.8372, 0.58], ["N", 0.4992, 0.3358, 0.5796], ["N", 0.6653, 0.6664, 0.5798], ["N", 0.834, 0.0018, 0.5787], ["N", 0.6679, 0.1684, 0.5796], ["N", 0.8356, 0.5013, 0.5786], ["N", 0.0002, 0.836, 0.5798], ["N", 0.9997, 0.333, 0.5807], ["Ga", 0.1666, 0.6675, 0.5387], ["Ga", 0.3338, 0.0006, 0.5385], ["Ga", 0.1668, 0.1676, 0.5387], ["Ga", 0.3334, 0.5006, 0.5387], ["Ga", 0.4997, 0.8339, 0.5386], ["Ga", 0.4998, 0.3339, 0.5384], ["Ga", 0.6662, 0.6662, 0.5385], ["Ga", 0.8335, 0.0005, 0.5379], ["Ga", 0.6669, 0.1665, 0.5385], ["Ga", 0.834, 0.5002, 0.538], ["Ga", 0.0002, 0.8336, 0.5384], ["Ga", 0.0, 0.333, 0.539], ["N", 0.0, 0.5, 0.5247], ["N", 0.1667, 0.8333, 0.5247], ["N", 0.0, 0.0, 0.5247], ["N", 0.1667, 0.3333, 0.5247], ["N", 0.3333, 0.6667, 0.5247], ["N", 0.3333, 0.1667, 0.5247], ["N", 0.5, 0.5, 0.5247], ["N", 0.6667, 0.8333, 0.5247], ["N", 0.5, 0.0, 0.5247], ["N", 0.6667, 0.3333, 0.5247], ["N", 0.8333, 0.6667, 0.5247], ["N", 0.8333, 0.1667, 0.5247], ["Ga", 0.0, 0.5, 0.4833], ["Ga", 0.1667, 0.8333, 0.4833], ["Ga", 0.0, 0.0, 0.4833], ["Ga", 0.1667, 0.3333, 0.4833], ["Ga", 0.3333, 0.6667, 0.4833], ["Ga", 0.3333, 0.1667, 0.4833], ["Ga", 0.5, 0.5, 0.4833], ["Ga", 0.6667, 0.8333, 0.4833], ["Ga", 0.5, 0.0, 0.4833], ["Ga", 0.6667, 0.3333, 0.4833], ["Ga", 0.8333, 0.6667, 0.4833], ["Ga", 0.8333, 0.1667, 0.4833], ["N", 0.1667, 0.6667, 0.4698], ["N", 0.3333, 1.0, 0.4698], ["N", 0.1667, 0.1667, 0.4698], ["N", 0.3333, 0.5, 0.4698], ["N", 0.5, 0.8333, 0.4698], ["N", 0.5, 0.3333, 0.4698], ["N", 0.6667, 0.6667, 0.4698], ["N", 0.8333, 1.0, 0.4698], ["N", 0.6667, 0.1667, 0.4698], ["N", 0.8333, 0.5, 0.4698], ["N", 0.0, 0.8333, 0.4698], ["N", 1.0, 0.3333, 0.4698], ["Ga", 0.1667, 0.6667, 0.4284], ["Ga", 0.3333, 1.0, 0.4284], ["Ga", 0.1667, 0.1667, 0.4284], ["Ga", 0.3333, 0.5, 0.4284], ["Ga", 0.5, 0.8333, 0.4284], ["Ga", 0.5, 0.3333, 0.4284], ["Ga", 0.6667, 0.6667, 0.4284], ["Ga", 0.8333, 1.0, 0.4284], ["Ga", 0.6667, 0.1667, 0.4284], ["Ga", 0.8333, 0.5, 0.4284], ["Ga", 0.0, 0.8333, 0.4284], ["Ga", 1.0, 0.3333, 0.4284], ["N", 0.0, 0.5, 0.4149], ["N", 0.1667, 0.8333, 0.4149], ["N", 0.0, 0.0, 0.4149], ["N", 0.1667, 0.3333, 0.4149], ["N", 0.3333, 0.6667, 0.4149], ["N", 0.3333, 0.1667, 0.4149], ["N", 0.5, 0.5, 0.4149], ["N", 0.6667, 0.8333, 0.4149], ["N", 0.5, 0.0, 0.4149], ["N", 0.6667, 0.3333, 0.4149], ["N", 0.8333, 0.6667, 0.4149], ["N", 0.8333, 0.1667, 0.4149], ["Ga", 0.0, 0.5, 0.3735], ["Ga", 0.1667, 0.8333, 0.3735], ["Ga", 0.0, 0.0, 0.3735], ["Ga", 0.1667, 0.3333, 0.3735], ["Ga", 0.3333, 0.6667, 0.3735], ["Ga", 0.3333, 0.1667, 0.3735], ["Ga", 0.5, 0.5, 0.3735], ["Ga", 0.6667, 0.8333, 0.3735], ["Ga", 0.5, 0.0, 0.3735], ["Ga", 0.6667, 0.3333, 0.3735], ["Ga", 0.8333, 0.6667, 0.3735], ["Ga", 0.8333, 0.1667, 0.3735], ["N", 0.1667, 0.6667, 0.36], ["N", 0.3333, 1.0, 0.36], ["N", 0.1667, 0.1667, 0.36], ["N", 0.3333, 0.5, 0.36], ["N", 0.5, 0.8333, 0.36], ["N", 0.5, 0.3333, 0.36], ["N", 0.6667, 0.6667, 0.36], ["N", 0.8333, 1.0, 0.36], ["N", 0.6667, 0.1667, 0.36], ["N", 0.8333, 0.5, 0.36], ["N", 0.0, 0.8333, 0.36], ["N", 1.0, 0.3333, 0.36], ["H", 0.3333, 1.0, 0.3384], ["H", 0.1667, 0.1667, 0.3384], ["H", 0.3333, 0.5, 0.3384], ["H", 0.5, 0.8333, 0.3384], ["H", 0.6667, 0.6667, 0.3384], ["H", 0.6667, 0.1667, 0.3384], ["H", 0.8333, 0.5, 0.3384], ["H", 0.0, 0.8333, 0.3384], ["H", 1.0, 0.3333, 0.3384], ["Ga", 0.002, 0.5012, 0.0057], ["Ga", 0.1668, 0.8288, 0.9992], ["Ga", 0.0011, 0.9982, 1.0], ["Ga", 0.1685, 0.3324, 0.0007], ["Ga", 0.3363, 0.6668, 0.9994], ["Ga", 0.333, 0.1646, 0.0003], ["Ga", 0.5027, 0.4968, 0.0001], ["Ga", 0.6672, 0.8329, 0.9992], ["Ga", 0.5003, 0.9962, 0.0003], ["Ga", 0.6624, 0.3284, 0.9979], ["Ga", 0.8372, 0.6707, 0.9984], ["Ga", 0.829, 0.1634, 0.9993], ["N", 0.1705, 0.664, 0.0144], ["N", 0.3333, 0.9971, 0.013], ["N", 0.1667, 0.1655, 0.0138], ["N", 0.3357, 0.4993, 0.0131], ["N", 0.5013, 0.8304, 0.0142], ["N", 0.5011, 0.3311, 0.0139], ["N", 0.6686, 0.6664, 0.0129], ["N", 0.8336, 0.9994, 0.013], ["N", 0.6664, 0.1665, 0.0133], ["N", 0.8317, 0.4987, 0.0118], ["N", 0.0016, 0.8331, 0.0138], ["N", 0.9984, 0.331, 0.0133], ["Ga", 0.1689, 0.668, 0.0556], ["Ga", 0.3334, 0.9997, 0.0544], ["Ga", 0.1667, 0.1661, 0.0549], ["Ga", 0.3342, 0.5005, 0.0545], ["Ga", 0.5005, 0.833, 0.0549], ["Ga", 0.5001, 0.333, 0.0548], ["Ga", 0.6669, 0.6671, 0.0543], ["Ga", 0.8331, 0.9995, 0.0544], ["Ga", 0.6665, 0.1668, 0.0545], ["Ga", 0.8311, 0.4998, 0.0546], ["Ga", 0.0002, 0.8335, 0.0546], ["Ga", 0.9996, 0.3316, 0.0553], ["N", 0.0, 0.5, 0.0684], ["N", 0.1667, 0.8333, 0.0684], ["N", 0.0, 0.0, 0.0684], ["N", 0.1667, 0.3333, 0.0684], ["N", 0.3333, 0.6667, 0.0684], ["N", 0.3333, 0.1667, 0.0684], ["N", 0.5, 0.5, 0.0684], ["N", 0.6667, 0.8333, 0.0684], ["N", 0.5, 0.0, 0.0684], ["N", 0.6667, 0.3333, 0.0684], ["N", 0.8333, 0.6667, 0.0684], ["N", 0.8333, 0.1667, 0.0684], ["Ga", 0.0, 0.5, 0.1098], ["Ga", 0.1667, 0.8333, 0.1098], ["Ga", 0.0, 0.0, 0.1098], ["Ga", 0.1667, 0.3333, 0.1098], ["Ga", 0.3333, 0.6667, 0.1098], ["Ga", 0.3333, 0.1667, 0.1098], ["Ga", 0.5, 0.5, 0.1098], ["Ga", 0.6667, 0.8333, 0.1098], ["Ga", 0.5, 0.0, 0.1098], ["Ga", 0.6667, 0.3333, 0.1098], ["Ga", 0.8333, 0.6667, 0.1098], ["Ga", 0.8333, 0.1667, 0.1098], ["N", 0.1667, 0.6667, 0.1233], ["N", 0.3333, 1.0, 0.1233], ["N", 0.1667, 0.1667, 0.1233], ["N", 0.3333, 0.5, 0.1233], ["N", 0.5, 0.8333, 0.1233], ["N", 0.5, 0.3333, 0.1233], ["N", 0.6667, 0.6667, 0.1233], ["N", 0.8333, 1.0, 0.1233], ["N", 0.6667, 0.1667, 0.1233], ["N", 0.8333, 0.5, 0.1233], ["N", 0.0, 0.8333, 0.1233], ["N", 1.0, 0.3333, 0.1233], ["Ga", 0.1667, 0.6667, 0.1647], ["Ga", 0.3333, 1.0, 0.1647], ["Ga", 0.1667, 0.1667, 0.1647], ["Ga", 0.3333, 0.5, 0.1647], ["Ga", 0.5, 0.8333, 0.1647], ["Ga", 0.5, 0.3333, 0.1647], ["Ga", 0.6667, 0.6667, 0.1647], ["Ga", 0.8333, 1.0, 0.1647], ["Ga", 0.6667, 0.1667, 0.1647], ["Ga", 0.8333, 0.5, 0.1647], ["Ga", 0.0, 0.8333, 0.1647], ["Ga", 1.0, 0.3333, 0.1647], ["N", 0.0, 0.5, 0.1782], ["N", 0.1667, 0.8333, 0.1782], ["N", 0.0, 0.0, 0.1782], ["N", 0.1667, 0.3333, 0.1782], ["N", 0.3333, 0.6667, 0.1782], ["N", 0.3333, 0.1667, 0.1782], ["N", 0.5, 0.5, 0.1782], ["N", 0.6667, 0.8333, 0.1782], ["N", 0.5, 0.0, 0.1782], ["N", 0.6667, 0.3333, 0.1782], ["N", 0.8333, 0.6667, 0.1782], ["N", 0.8333, 0.1667, 0.1782], ["Ga", 0.0, 0.5, 0.2196], ["Ga", 0.1667, 0.8333, 0.2196], ["Ga", 0.0, 0.0, 0.2196], ["Ga", 0.1667, 0.3333, 0.2196], ["Ga", 0.3333, 0.6667, 0.2196], ["Ga", 0.3333, 0.1667, 0.2196], ["Ga", 0.5, 0.5, 0.2196], ["Ga", 0.6667, 0.8333, 0.2196], ["Ga", 0.5, 0.0, 0.2196], ["Ga", 0.6667, 0.3333, 0.2196], ["Ga", 0.8333, 0.6667, 0.2196], ["Ga", 0.8333, 0.1667, 0.2196], ["N", 0.1667, 0.6667, 0.2331], ["N", 0.3333, 1.0, 0.2331], ["N", 0.1667, 0.1667, 0.2331], ["N", 0.3333, 0.5, 0.2331], ["N", 0.5, 0.8333, 0.2331], ["N", 0.5, 0.3333, 0.2331], ["N", 0.6667, 0.6667, 0.2331], ["N", 0.8333, 1.0, 0.2331], ["N", 0.6667, 0.1667, 0.2331], ["N", 0.8333, 0.5, 0.2331], ["N", 0.0, 0.8333, 0.2331], ["N", 1.0, 0.3333, 0.2331], ["H", 0.3333, 1.0, 0.2547], ["H", 0.1667, 0.1667, 0.2547], ["H", 0.3333, 0.5, 0.2547], ["H", 0.5, 0.8333, 0.2547], ["H", 0.6667, 0.6667, 0.2547], ["H", 0.6667, 0.1667, 0.2547], ["H", 0.8333, 0.5, 0.2547], ["H", 0.0, 0.8333, 0.2547], ["H", 1.0, 0.3333, 0.2547], ["In", 0.3275, 0.4846, 0.9378], ["In", 0.5993, 0.5687, 0.7669], ["O", 0.2012, 0.9795, 0.7968], ["O", 0.0208, 0.7442, 0.7387], ["O", 0.0225, 0.6488, 0.801], ["O", 0.293, 0.5973, 0.7398], ["O", 0.5014, 0.1727, 0.9128], ["O", 0.9279, 0.2123, 0.8498], ["O", 0.5211, 0.9775, 0.9626], ["O", 0.3613, 0.5318, 0.8575], ["In", 0.3457, 0.1405, 0.8236], ["In", 0.0777, 0.0035, 0.8814], ["O", 0.7503, 0.5866, 0.7381], ["O", 0.1602, 0.336, 0.9619], ["O", 0.5069, 0.0357, 0.8499], ["O", 0.1226, 0.2972, 0.7345], ["O", 0.4811, 0.4689, 0.8012], ["O", 0.1717, 0.4594, 0.9069], ["O", 0.6732, 0.3405, 0.6302], ["In", 0.0771, 0.9365, 0.7618], ["O", 0.3284, 0.1797, 0.6329], ["In", 0.473, 0.842, 0.836], ["O", 0.658, 0.8251, 0.9594], ["O", 0.3262, 0.7699, 0.8717], ["O", 0.2145, 0.2476, 0.8251], ["O", 0.18, 0.8803, 0.6327], ["In", 0.8399, 0.487, 0.656], ["O", 0.5578, 0.997, 0.7754], ["O", 0.1885, 0.1705, 0.6747], ["Ti", 0.6332, 0.1764, 0.7704], ["In", 0.6632, 0.1513, 0.9333], ["O", 0.7529, 0.5749, 0.6838], ["O", 0.609, 0.7627, 0.7653], ["O", 0.7779, 0.3717, 0.8441], ["O", 0.3518, 0.6715, 0.9604], ["O", 0.4721, 0.3031, 0.852], ["In", 0.849, 0.2584, 0.701], ["O", 0.8901, 0.824, 0.9018], ["O", 0.3233, 0.6807, 0.6322], ["Ti", 0.4715, 0.2836, 0.938], ["O", 0.5379, 0.9436, 0.9108], ["O", 0.4874, 0.4961, 0.6336], ["O", 0.0812, 0.4819, 0.8602], ["O", 0.7582, 0.8316, 0.6802], ["Ti", 0.3672, 0.0386, 0.7233], ["O", 0.6732, 0.6082, 0.8511], ["O", 0.9021, 0.1153, 0.6855], ["In", 0.4937, 0.4632, 0.8775], ["O", 0.0944, 0.3908, 0.8032], ["O", 0.5362, 0.2139, 0.7998], ["O", 0.0022, 0.4989, 0.632], ["In", 0.6706, 0.6603, 0.6522], ["O", 0.0433, 0.1676, 0.8986], ["O", 0.9904, 0.9984, 0.6331], ["Ti", 0.1382, 0.0014, 0.6544], ["O", 0.2354, 0.6994, 0.6841], ["Ti", 0.2965, 0.449, 0.7236], ["In", 0.6327, 0.4182, 0.8234], ["In", 0.3742, 0.9854, 0.8873], ["O", 0.8411, 0.6899, 0.9598], ["O", 0.9868, 0.9898, 0.8411], ["In", 0.7106, 0.1578, 0.8345], ["O", 0.5061, 0.4835, 0.9609], ["O", 0.8308, 0.65, 0.6308], ["O", 0.85, 0.259, 0.9056], ["In", 0.0481, 0.8317, 0.8243], ["O", 0.819, 0.1227, 0.6321], ["O", 0.4971, 0.0157, 0.6331], ["Ti", 0.9096, 0.602, 0.7679], ["Ti", 0.3325, 0.3389, 0.6564], ["O", 0.962, 0.6926, 0.8585], ["O", 0.6869, 0.5351, 0.9044], ["O", 0.495, 0.6636, 0.9161], ["O", 0.3256, 0.8683, 0.738], ["O", 0.6981, 0.2984, 0.6854], ["In", 0.4283, 0.7856, 0.764], ["In", 0.9993, 0.1642, 0.9413], ["O", 0.7413, 0.4965, 0.7861], ["Ti", 0.0271, 0.1567, 0.8245], ["In", 0.7759, 0.9036, 0.7897], ["In", 0.9727, 0.2951, 0.7663], ["O", 0.6389, 0.3073, 0.9591], ["O", 0.4534, 0.4471, 0.734], ["In", 0.0326, 0.8444, 0.9394], ["O", 0.8299, 0.1648, 0.9601], ["O", 0.4678, 0.3346, 0.679], ["In", 0.6138, 0.4034, 0.7118], ["O", 0.6845, 0.949, 0.8247], ["O", 0.1911, 0.9609, 0.9105], ["Ti", 0.2499, 0.5819, 0.8768], ["O", 0.3663, 0.694, 0.8052], ["O", 0.0061, 0.0012, 0.9608], ["O", 0.7901, 0.2036, 0.7421], ["O", 0.3759, 0.0265, 0.6844], ["In", 0.6692, 0.6572, 0.9368], ["O", 0.2268, 0.0725, 0.7318], ["O", 0.5316, 0.1953, 0.7371], ["In", 0.1319, 0.6443, 0.7217], ["In", 0.1662, 0.5152, 0.6581], ["Ti", 0.5066, 0.8241, 0.94], ["In", 0.5206, 0.1928, 0.6562], ["In", 0.0622, 0.1078, 0.7103], ["O", 0.7996, 0.2565, 0.795], ["In", 0.8606, 0.7651, 0.7092], ["O", 0.2947, 0.4524, 0.685], ["O", 0.1404, 0.7786, 0.9629], ["O", 0.6873, 0.8397, 0.6306], ["Ti", 0.812, 0.6657, 0.8774], ["Ti", 0.9962, 0.3038, 0.8852], ["O", 0.3851, 0.3545, 0.9135], ["In", 0.9664, 0.4639, 0.8228], ["O", 0.9984, 0.4627, 0.6903], ["O", 0.3386, 0.176, 0.9617], ["O", 0.1943, 0.3599, 0.6336], ["O", 0.0452, 0.9004, 0.6836], ["In", 0.3077, 0.4751, 0.8136], ["O", 0.229, 0.9871, 0.8547], ["O", 0.9264, 0.9448, 0.7363], ["O", 0.9789, 0.4949, 0.7531], ["In", 0.3354, 0.8513, 0.655], ["O", 0.9554, 0.1046, 0.7886], ["O", 0.8996, 0.8034, 0.7896], ["Ti", 0.8327, 0.9941, 0.6528]]}, "definitions": "The barrier for holes is the channel's valence edge less the insulator's, and that for electrons is the insulator's conduction edge less the channel's. By our own rule, the glass's valence edge passes over one filled level for every 20 anions, which in oxides usually puts it 0.2 to 0.7 eV under the highest, and with nitrogen can put it further. Its conduction edge passes over up to as many empty levels that are spread over fewer than ten atoms.", "run_times": ["r²SCAN and HSE06 on the channel's crystal (4 atoms): 11 s on 16 vCPUs (Intel Xeon).", "melt, quench and vibrations of the glass with PET-MAD, 6 runs (114 atoms): 1,608 to 2,922 s each on 4 vCPUs (AMD EPYC, Intel Xeon).", "r²SCAN relaxation of the glass in the DFT code, 6 runs (114 atoms): 262 to 987 s each on 16 vCPUs (AMD EPYC, Intel Xeon).", "levels of the glass in the DFT code, once with HSE06 and twice with dielectric-dependent PBE0, 6 runs (114 atoms): 445 to 1,328 s each on 16 vCPUs (AMD EPYC, Intel Xeon).", "melt and quench of the insulator on the channel with PET-MAD, 10 runs (291 atoms): 790 to 1,537 s each on 16 vCPUs (AMD EPYC, Intel Xeon).", "r²SCAN relaxation of the stack in the DFT code, 10 runs (381 atoms): 541 to 957 s each on 16 vCPUs (AMD EPYC, Intel Xeon)."]}